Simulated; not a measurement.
{"formula": "BaCa2Pt", "space_group": "Cmcm", "property": "electric field gradients and quadrupole couplings", "method": {"name": "r²SCAN", "program": "dft", "known_error": "These runs use's own PAW data, which differ from the ground state's."}, "notes": ["The gradients are for atoms at rest. Vzz is the tensor's principal value of largest size. A coupling is the size of eQVzz/h, for the isotope's tabulated quadrupole moment Q (Stone, IAEA, INDC(NDS)-0833, 2021).", "Spin–orbit coupling is left out, which can move the gradients at and beside Pt. In our tests it moved some heavy elements' by next to nothing, and Bi's in Bi₂Se₃ by over half.", "We haven't compared a gradient at Pt with measurement, so the known error doesn't cover it."], "caution": "Some of these results are doubtful; see the notes after them.", "values": {"sites": {"Ba": {"Vzz_1e21_V_per_m2": -5.72, "asymmetry": 0.57, "isotope": "137Ba", "quadrupole_coupling_size_MHz": 32.6, "highest_NQR_line_MHz": 17.2}, "Ca": {"Vzz_1e21_V_per_m2": 1.1, "asymmetry": 0.25, "isotope": "43Ca", "quadrupole_coupling_size_MHz": 1.08, "highest_NQR_line_MHz": 0.231}, "Pt": {"Vzz_1e21_V_per_m2": -14.5, "asymmetry": 0.95, "Vzz_axis": "along c"}}}, "structure": {"cell": {"a": 4.235, "b": 13.985, "c": 9.551}, "sites": [["Ba", "4c", 0, 0.0744, 0.25], ["Ca", "8f", 0, 0.3379, 0.0712], ["Pt", "4c", 0, 0.7453, 0.25]], "relaxed_in": "r²SCAN", "starting_structure": "a calculated one from the Alexandria database"}, "ground_state": {"method": "r²SCAN", "program": "dft", "energy_above_hull_meV_per_atom": null, "magnetic_order": null}, "notes_on_the_results": {"notes": ["By Löwdin's projections in the DFT code, Pt's d orbitals hold 9.20 electrons, and dxy + dx²−y² − (dxz + dyz)/2 − dz² is 0.00, with z along the axis of Vzz. These counts move charge from anions to cations, so they compare only between sites with like neighbours, and to about 0.03 electron. A positive imbalance makes Vzz more positive, but uneven p orbitals, which aren't counted, often outweigh it.", "The gradient at Pt is what is left of large parts that cancel.", "At Ba and Ca, a coarser mesh of k-points may change the gradient by up to a quarter, or by 0.04 × 10²¹ V/m² where it is small.", "Where the asymmetry is near 1, Vzz's sign and axis say little.", "The remaining notes are on the crystal's structure and ground state.", "We don't give the energy above the hull, which is in doubt."]}, "run_times": {"this_property": ["r²SCAN single point with electric field gradients (8 atoms, 1,470 k-points): 2.4 min on 4 vCPUs (Intel Xeon).", "r²SCAN single point with electric field gradients on a coarser k-mesh as a check (8 atoms, 750 k-points): 76 s on 4 vCPUs (Intel Xeon).", "r²SCAN single point (8 atoms, 400 k-points): 34 s on 4 vCPUs (AMD EPYC).", "Together these used 17 vCPU-minutes."]}}